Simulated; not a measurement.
{"series": "Permittivity and gap: perovskite BaTiO₃ with 3 M for Ba and 3 Al for Ti in 8 formula units, with its cations in a quasi-random order, stress-free", "what_changes": "M", "about": "These values are gathered from the members' own records, and the series may have further members that aren't given here. A pair of members is compared in the methods that have both. The methods disagree on it if two put it in opposite orders, each by more than any stated margin, and it's otherwise too close to tell if one is within that margin. Signs are counted likewise. A percentage is null where the mean size is within the margin. Agreement between methods doesn't show that they're right.", "quantities": [{"quantity": "1000 over the mean static permittivity", "methods_and_checks": ["DFT in VASP at 0 K, in small ordered cells, from structures that the learned potential PET-MAD proposed. Each functional has its own relaxations. A ferroelectric cell's permittivity is that of one frozen domain. So a dopant or strain that makes it more polar can lower it here, and yet raise it at room temperature, by bringing the Curie point nearer. No such permittivity has a check against measurements. Of the checks against measurements that bear on such cells, r²SCAN+rVV10 passed 2 and missed 3, as the members' records say. It missed the check of changes with doping and alloying. A doped cell is one arrangement in one shape of cell, either of which can decide the sign of a change."], "members": [{"member": "La", "note": "As the cell repeats, its added La and Al atoms form endless sheets of sites under 4 Å apart. By formal charges, its ions' shifts give a polarisation in µC/cm² of 2.8 in r²SCAN+rVV10, 3.2 in PBEsol and 2.2 in the LDA. Its own record lists a doubt.", "r²SCAN+rVV10": 5.1, "PBEsol": 3.7, "LDA": 9.1}, {"member": "Nd", "note": "As the cell repeats, its added Nd and Al atoms form endless sheets of sites under 4 Å apart. By formal charges, its ions' shifts give a polarisation in µC/cm² of 7.6 in r²SCAN+rVV10, 8.8 in PBEsol and 6.4 in the LDA. Its own record lists a doubt.", "r²SCAN+rVV10": 6.3, "PBEsol": 4.9, "LDA": 9.6}, {"member": "Y", "note": "As the cell repeats, its added Y and Al atoms form endless sheets of sites under 4 Å apart. Its own record lists a doubt."}]}, {"quantity": "the permittivity between fields of ±1 MV/cm along the most polarisable axis", "methods_and_checks": ["DFT in VASP at 0 K, in small ordered cells, from structures that the learned potential PET-MAD proposed. Each functional has its own relaxations. Of the checks against measurements that bear on such cells, r²SCAN+rVV10 passed none and missed 1, as the members' records say. A doped cell is one arrangement in one shape of cell, either of which can decide the sign of a change."], "members": [{"member": "La", "note": "As the cell repeats, its added La and Al atoms form endless sheets of sites under 4 Å apart. Its own record lists a doubt.", "r²SCAN+rVV10": 122.0, "PBEsol": 139.0, "LDA": 105.0}, {"member": "Nd", "note": "As the cell repeats, its added Nd and Al atoms form endless sheets of sites under 4 Å apart. Its own record lists a doubt.", "r²SCAN+rVV10": 164.0, "PBEsol": 131.0, "LDA": 107.0}, {"member": "Y", "note": "As the cell repeats, its added Y and Al atoms form endless sheets of sites under 4 Å apart. Its own record lists a doubt."}]}, {"quantity": "the gap, in eV", "methods_and_checks": ["DFT in VASP at 0 K, in small ordered cells, from structures that the learned potential PET-MAD proposed. Each functional has its own relaxations, but for the hybrids and any G₀W₀, which are on the r²SCAN+rVV10 structures. Of the checks against measurements that bear on such cells, HSE06 passed 1 and missed none, as the members' records say. A doped cell is one arrangement in one shape of cell, either of which can decide the sign of a change."], "members": [{"member": "La", "note": "As the cell repeats, its added La and Al atoms form endless sheets of sites under 4 Å apart. Its own record lists a doubt.", "r²SCAN+rVV10": 2.1, "PBEsol": 1.76, "LDA": 1.73, "HSE06": 3.21, "dielectric-dependent hybrid": 3.26}, {"member": "Nd", "note": "As the cell repeats, its added Nd and Al atoms form endless sheets of sites under 4 Å apart. Its own record lists a doubt.", "r²SCAN+rVV10": 2.18, "PBEsol": 1.87, "LDA": 1.79, "HSE06": 3.29, "dielectric-dependent hybrid": 3.35}, {"member": "Y", "note": "As the cell repeats, its added Y and Al atoms form endless sheets of sites under 4 Å apart. Its own record lists a doubt.", "r²SCAN+rVV10": 2.54, "PBEsol": 2.25, "LDA": 2.14, "HSE06": 3.68, "dielectric-dependent hybrid": 3.79}], "agreement": {"margin": 0.02, "all methods": {"on_each_member's_sign": {"agree": 3, "disagree": 0}, "on_each_pair's_order": {"agree": 3, "disagree": 0}}, "PBEsol against r²SCAN+rVV10": {"on_each_member's_sign": {"agree": 3, "disagree": 0}, "on_each_pair's_order": {"agree": 3, "disagree": 0}, "mean_difference": -0.313, "mean_absolute_difference_as_percent_of_the_mean_size": 13.8, "mean_absolute_difference_in_changes_between_members_as_percent_of_their_mean_size": 11.4}, "LDA against r²SCAN+rVV10": {"on_each_member's_sign": {"agree": 3, "disagree": 0}, "on_each_pair's_order": {"agree": 3, "disagree": 0}, "mean_difference": -0.387, "mean_absolute_difference_as_percent_of_the_mean_size": 17.0, "mean_absolute_difference_in_changes_between_members_as_percent_of_their_mean_size": 6.8}, "HSE06 against r²SCAN+rVV10": {"on_each_member's_sign": {"agree": 3, "disagree": 0}, "on_each_pair's_order": {"agree": 3, "disagree": 0}, "mean_difference": 1.12, "mean_absolute_difference_as_percent_of_the_mean_size": 49.3, "mean_absolute_difference_in_changes_between_members_as_percent_of_their_mean_size": 6.8}, "dielectric-dependent hybrid against r²SCAN+rVV10": {"on_each_member's_sign": {"agree": 3, "disagree": 0}, "on_each_pair's_order": {"agree": 3, "disagree": 0}, "mean_difference": 1.19, "mean_absolute_difference_as_percent_of_the_mean_size": 52.5, "mean_absolute_difference_in_changes_between_members_as_percent_of_their_mean_size": 20.5}}}]}